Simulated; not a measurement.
{"formula": "MgGa2Te2Se2", "space_group": "P1", "property": "lattice thermal conductivity", "of": {"temperature_K": 600}, "method": {"name": "the phonons' Boltzmann equation with three-phonon, four-phonon and isotope scattering, and wave-like tunnelling between branches, on forces from r²SCAN+rVV10", "program": "The DFT code, phono3py 4.13 and FourPhonon 1.3, with our own scripts for the force constants", "known_error": "In our test of r²SCAN near 300 K on 44 crystals that are bonded in three dimensions, it lay typically 13% above single crystals' measured values and 50% above polycrystals', and one in ten was off by a factor of 2."}, "notes": ["Te and Se are ordered here on sites with like surroundings, over which a real sample may mix them at random. The conductivity is the ordered model's. Scattering by disorder is left out, so the disordered alloy's may be several times lower, above all where it mixes unlike masses.", "The conductivity is a mean over directions, for the perfect lattice as it is at 0 K, whether or not that survives to this temperature.", "The force constants were fitted to the forces in 296 randomly displaced supercells, with Born charges found by perturbation theory with r²SCAN.", "The strongest bonds set the cubic forces' share, which says little of a loosely held atom.", "The carriers' medians are weighted by the heat that each mode carries, and that of the free path needn't be the product of the other two. These medians follow whichever modes still carry the heat, so more scattering can raise them.", "Branches are counted from the lowest at each wavevector.", "The phonons' mesh has 1,859 wavevectors, and a listed mode's share of the heat is that of all its equivalent wavevectors together. The modes nearest Γ also stand for the longer waves that the mesh misses, so their shares, and those of the lowest frequencies, depend on the mesh.", "Tunnelling between branches is in the conductivity, and is left out of the shares of the heat and of the medians.", "An element's sites are numbered in the order in which the structure lists them.", "Wavevectors q are in the reciprocal axes of the conventional cell.", "The values leave out spin–orbit coupling.", "The remaining notes are on the crystal's structure and ground state.", "The gap in r²SCAN+rVV10 is typically 20 to 30% too narrow, by our tests.", "With spin–orbit coupling a gap in r²SCAN+rVV10 is usually too narrow, so it needn't be nearer the real one than the gap without."], "values": {"conductivity_W_per_m_K": 2.5, "conductivity_by_axis_W_per_m_K": {"a": 2.0, "b": 2.2, "c": 3.0}, "principal_conductivities_W_per_m_K": [2.0, 2.1, 3.2], "isotopically_pure_conductivity_W_per_m_K": 2.5, "conductivity_in_100_nm_grains_W_per_m_K": 1.6, "conductivity_by_axis_within_one_100_nm_grain_W_per_m_K": {"a": 1.4, "b": 1.4, "c": 2.0}, "frequency_below_which_heat_is_carried_in_100_nm_grains_cm-1": {"50%": 40, "90%": 84}, "percent_of_heat_by_the_lowest_three_branches_in_100_nm_grains": 77, "lattice_thermal_diffusivity_mm2_per_s": 1.7, "isochoric_heat_capacity_MJ_per_m3_K": 1.43, "heat_carriers": {"median_free_path_nm": 40, "median_speed_km_per_s": 1.9, "median_lifetime_ps": 18, "percent_of_heat_capacity_that_carries_half_the_heat": 1.1}, "frequency_below_which_heat_is_carried_cm-1": {"50%": 33, "90%": 75}, "percent_of_heat_by_frequency_cm-1": {"0 to 10": 6, "10 to 20": 18, "20 to 30": 20, "30 to 40": 20, "40 to 50": 14, "50 to 60": 6, "60 to 70": 4, "70 to 80": 4, "80 to 90": 4, "over 90": 5}, "percent_of_heat_by_branch": {"1": 32, "2": 28, "3": 25, "4": 2, "5": 2, "6": 3, "7 to 21": 8}, "modes_that_carry_the_most_heat": [{"branch": 1, "at": "q = (0, 1/13, 0)", "equivalent_wavevectors": 2, "frequency_cm-1": 9, "speed_km_per_s": 2.6, "lifetime_ps": 160, "percent_of_heat": 1.8}, {"branch": 3, "at": "q = (0, 1/13, 0)", "equivalent_wavevectors": 2, "frequency_cm-1": 16, "speed_km_per_s": 3.3, "lifetime_ps": 87, "percent_of_heat": 1.6}, {"branch": 3, "at": "q = (1/13, 0, 0)", "equivalent_wavevectors": 2, "frequency_cm-1": 17, "speed_km_per_s": 3.6, "lifetime_ps": 68, "percent_of_heat": 1.4}, {"branch": 1, "at": "q = (1/13, 0, 0)", "equivalent_wavevectors": 2, "frequency_cm-1": 9, "speed_km_per_s": 2.4, "lifetime_ps": 140, "percent_of_heat": 1.4}, {"branch": 3, "at": "q = (0, 0, 1/11)", "equivalent_wavevectors": 2, "frequency_cm-1": 18, "speed_km_per_s": 3.5, "lifetime_ps": 59, "percent_of_heat": 1.2}, {"branch": 1, "at": "q = (1/13, 0, −1/11)", "equivalent_wavevectors": 2, "frequency_cm-1": 8, "speed_km_per_s": 1.7, "lifetime_ps": 220, "percent_of_heat": 1.1}, {"branch": 3, "at": "q = (0, 1/13, −1/11)", "equivalent_wavevectors": 2, "frequency_cm-1": 22, "speed_km_per_s": 4.0, "lifetime_ps": 41, "percent_of_heat": 1.1}, {"branch": 3, "at": "q = (1/13, 0, −1/11)", "equivalent_wavevectors": 2, "frequency_cm-1": 20, "speed_km_per_s": 3.7, "lifetime_ps": 42, "percent_of_heat": 1.0}], "heat_capacity_weighted_anharmonic_linewidth_percent_of_frequency": 2.2, "cubic_forces_at_classical_thermal_displacements_percent_of_harmonic": 27, "four_phonon_percent_of_heat_carrying_phonons_scattering": 14, "tunnelling_percent_of_conductivity": 3}, "structure": {"cell": {"a": 5.917, "b": 5.981, "c": 6.946, "alpha": 114.32, "beta": 114.44, "gamma": 90.2}, "sites": [["Mg", "1a", 0, 0, 0], ["Ga", "1a", 0.2718, 0.7746, 0.497], ["Ga", "1a", 0.4998, 0.5415, 0.995], ["Te", "1a", 0.1136, 0.16, 0.7195], ["Te", "1a", 0.8678, 0.4167, 0.2758], ["Se", "1a", 0.4026, 0.8986, 0.2599], ["Se", "1a", 0.613, 0.6293, 0.7308]], "relaxed_in": "r²SCAN+rVV10", "starting_structure": "a calculated one from the Open Quantum Materials Database"}, "ground_state": {"method": "r²SCAN+rVV10", "program": "dft", "energy_above_hull_meV_per_atom": 37, "magnetic_order": "none"}, "notes_on_the_results": {"notes": ["The direction of the lowest principal value lies 7° from a.", "The conductivity would be 18% higher without four-phonon scattering, and unchanged in the relaxation-time approximation.", "Our own correction for the longest sound waves, which phono3py's mesh samples poorly, gives 10% of the conductivity.", "The grains' walls are taken to scatter every phonon. The conductivity in grains includes 0.08 W/(m K) of tunnelling, which was calculated again with the walls' scattering added to the modes' widths. The values by axis within one grain include tunnelling.", "Tunnelling isn't calculated again for the mean values without four-phonon scattering and with one isotope of each element, but is held at 0.07 W/(m K).", "By the fitted force constants, the lowest optical mode at Γ is 67 cm⁻¹, with 59% of its kinetic energy on Te (39% on Te2 and 20% on Te1), 21% on Se (14% on Se1) and 13% on Ga; and the lowest mode of the waves that double the cell, at q = (0, 1/2, 1/2), is 35 cm⁻¹, with 53% of its kinetic energy on Te (29% on Te1 and 24% on Te2), 26% on Ga (16% on Ga1 and 11% on Ga2) and 18% on Se (14% on Se1). Under 40 cm⁻¹ the fit can be off by tens of cm⁻¹, and can hide a weak instability. A mode can be low because its atoms are heavy, so these shares needn't show which atom is held most loosely.", "A separate calculation of its harmonic spectrum, by frozen waves, found no imaginary mode at its own wavevectors."]}, "run_times": {"this_property": ["Drawing of randomly displaced supercells: 2 s on 4 vCPUs (Intel Xeon).", "r²SCAN+rVV10 single point, 188 runs: from 6 s (35 atoms, 6 k-points) to 35 s (35 atoms, 12 k-points) on 16 vCPUs, summing to 55 min.", "r²SCAN+rVV10 single point, 112 runs: from 20 s (21 atoms, 9 k-points) to 85 s (28 atoms, 2×2×2 k-mesh) on 4 vCPUs (Intel Xeon), summing to 69 min.", "r²SCAN DFPT permittivity and Born charges with their ground state (7 atoms, 96 k-points, further k-points of its own for the field's response): 91 s on 16 vCPUs (Intel Xeon).", "phono3py and FourPhonon, phonon Boltzmann transport with three-phonon scattering and randomly sampled four-phonon processes, after a fit of force constants to given forces (7 atoms, 1,859 three-phonon q-points): 9.4 min on 16 vCPUs (Intel Xeon).", "Together these used 22 vCPU-hours."]}}